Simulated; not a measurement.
{"formula": "BaZn(BO3)F", "space_group": "P-6", "property": "orbital make-up of the electronic states", "method": {"name": "r²SCAN, with Löwdin's projections of the states", "program": "our DFT code", "known_error": "In our tests on 61 crystals, our DFT code and VASP agreed within 0.05 eV on a centre and 1 point on a share nine times in ten, but another choice of orbitals often changes a share by 10 to 60% of itself, and typically moves a centre by 0.1 eV, or by 0.3 for an early metal's d and 0.7 for a metal's p."}, "notes": ["Our DFT code projects the states on free atoms' orbitals, made orthogonal by Löwdin's method, and our own script averages over energy, so counts and shares are approximate.", "A shell's centre is the mean energy of the middle 80% of its filled states, over all its element's atoms, and its marks are the means around their 10% and 90% points. Its count includes its share of the bonds, so a formally empty shell has one too.", "What a shell has below the lowest energy that is counted, as in the 2s bands of N, O and F, is left out, so its count can be short.", "In our tests against measurement (in arXiv:1505.05245 and arXiv:2007.11150), r²SCAN put the d states of Zn and Cd 1.6 to 3.2 eV too high.", "Energies are from the valence-band top, and states are counted down to −12 eV, or −17 for Ba 5p and Zn 3d. A shell may have gaps between its marks, so its centre is a mean and needn't be a level. Weight in a distant band can pull a mark far out, and the centre too.", "The shares of the highest filled and the lowest empty state are means over any states that are degenerate with them. Those within 0.3 eV can differ, since a flatter band nearby can outweigh that state.", "The empty d shell of Ba is projected on for the shares, and not for the counts.", "The d shell of Ba is wide enough to take in part of the neighbours' states, so its weight in the filled states can be too high.", "These states are calculated without spin–orbit coupling, which would split Ba 5p.", "The remaining notes are on the crystal's structure and ground state.", "The gap in r²SCAN is typically 20 to 30% too narrow, by our tests."], "caution": "Some of these results are doubtful; see the notes after them.", "values": {"filled_shells": {"Ba 5p": {"electrons_per_atom": 5.9, "centre_eV": -10.62, "lower_mark_eV": -10.8, "upper_mark_eV": -9.6}, "Zn 3d": {"electrons_per_atom": 9.9, "centre_eV": -4.05, "lower_mark_eV": -5.5, "upper_mark_eV": -2.0}, "B 2p": {"electrons_per_atom": 1.1, "centre_eV": -4.09, "lower_mark_eV": -5.7, "upper_mark_eV": -2.8}, "O 2p": {"electrons_per_atom": 5.2, "centre_eV": -2.62, "lower_mark_eV": -5.9, "upper_mark_eV": -0.5}, "F 2p": {"electrons_per_atom": 5.8, "centre_eV": -3.44, "lower_mark_eV": -5.2, "upper_mark_eV": -2.0}}, "shares_within_0.3_eV_of_the_valence_band_top_percent": {"O 2p": 81, "Zn 3d": 10, "F 2p": 5, "Ba 5d": 1, "the rest": 3}, "shares_within_0.3_eV_of_the_conduction_band_bottom_percent": {"Ba 5d": 12, "O 2p": 6, "F 2p": 1, "the rest": 81}, "shares_of_the_highest_filled_state_percent": {"O 2p": 87, "Zn 3d": 8, "F 2p": 2, "the rest": 2}, "shares_of_the_lowest_empty_state_percent": {"Ba 5d": 10, "O 2p": 5, "the rest": 84}}, "structure": {"cell": {"a": 5.061, "c": 4.294}, "sites": [["Ba", "1a", 0, 0, 0], ["Zn", "1d", "1/3", "2/3", 0.5], ["B", "1f", "2/3", "1/3", 0.5], ["O", "3k", 0.3836, 0.074, 0.5], ["F", "1c", "1/3", "2/3", 0]], "relaxed_in": "r²SCAN", "starting_structure": "a measured one from the Crystallography Open Database"}, "ground_state": {"method": "r²SCAN", "program": "our DFT code", "energy_above_hull_meV_per_atom": 8, "magnetic_order": "none"}, "notes_on_the_results": {"notes": ["The highest energy at which Ba 5p holds most of the states is −10.40 eV, and the next band begins 3.90 eV above that.", "The rest of the states lies in shells that aren't named, such as most elements' outer s, or in no orbital, as between the atoms. At the conduction-band bottom it is so large that the named shells are a poor description. Most metals' empty p shells aren't projected on, so their neighbours' counts and shares take in part of that weight."]}, "run_times": {"this_property": ["Our DFT code, r²SCAN single point with density of states, 2 runs (7 atoms, 6×6×6 k-mesh, 13×13×13 k-mesh for the density of states): 13 to 14 s each on 4 vCPUs (AMD EPYC).", "Of these, the runs added for the analysis of the shells used 56 vCPU-seconds.", "Of these, the runs added for the analysis of the band edges used 52 vCPU-seconds."]}}